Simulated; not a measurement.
{"formula": "Sb4Te3", "space_group": "R-3m", "property": "surface energy and work function", "of": {"face": "(0 0 0 1)", "terminations": ["Te, with Sb at 1.69 Å beneath it as cut", "Sb, with Sb at 1.53 Å beneath it as cut"]}, "method": {"name": "r²SCAN+rVV10 on a slab", "program": "dft", "known_error": "In our r²SCAN tests, work functions were 0.2 eV too low on average and up to 0.7 (37 faces of 16 crystals), and five elements' mean surface energies within 21% of measurement; compounds' are untested."}, "notes": ["The surface stress is rough: in our test on one face of a metal, it went from 0.8 to 1.9 N/m with the mesh and the thickness.", "Layers, chains or molecules can stay where the learned potential left them, with forces under the limit, so the outer atoms' moves are unsure.", "The cut breaks only long contacts, 18.7 Sb–Te (3.60 Å) per nm², for the two new faces together.", "The slab's two sides differ, so its energy and stress are their means, and any pair of numbers is in the order of the terminations.", "The slab is bare and stoichiometric. A learned potential (PET-OMat) chose its cut and starting positions, from which r²SCAN+rVV10 relaxed it, with its middle held. A reconstruction may have been missed, and no other thickness was tried.", "The values leave out spin–orbit coupling.", "The remaining notes are on the crystal's structure and ground state.", "The ground state's two gaps alone don't show whether spin–orbit coupling has inverted the bands."], "caution": "Some of these results are doubtful; see the notes after them.", "structure": {"cell": {"a": 4.304, "c": 42.137}, "sites": [["Sb", "6c", 0, 0, 0.1485], ["Sb", "6c", 0, 0, 0.2868], ["Te", "3a", 0, 0, 0], ["Te", "6c", 0, 0, 0.4201]], "relaxed_in": "r²SCAN+rVV10", "starting_structure": "a calculated one from the Materials Cloud three-dimensional crystals database, as copied in the data set Massive Atomic Diversity", "slab": {"atoms": 7, "thickness_A": 14.0, "surface_cell": {"a": 4.3, "b": 4.3, "gamma": 120.0}}}, "values": {"mean_surface_energy_J_per_m2": 0.2, "work_function_eV": null, "mean_tensile_surface_stress_averaged_over_directions_N_per_m": 0.7, "outer_atoms_move_out_from_slab_middle_A": [{"Te": -0.01}, {"Sb": 0.02}]}, "ground_state": {"method": "r²SCAN+rVV10", "program": "dft", "energy_above_hull_meV_per_atom": 6, "magnetic_order": "none"}, "notes_on_the_results": {"notes": ["The crystal has next to no gap, but the slab has one of 0.34 eV, and its Fermi level is taken at the middle of that. So its levels are unreliable, and aren't given as values.", "The remaining notes are on the crystal's structure and ground state.", "The ground state's bands, in r²SCAN+rVV10, touch or overlap only slightly, and that functional can close a real gap."]}, "run_times": {"this_property": ["The learned potential PET-OMat, first guess at the structure, which DFT may not use (7 atoms): 8 s on 4 vCPUs (AMD EPYC).", "The learned potential PET-OMat, screening and relaxations of candidate slabs, 3 runs (at most 128 atoms): from 37 s (1 face) to 2.7 min (15 faces) on 16 vCPUs, summing to 4.5 min.", "r²SCAN+rVV10 relaxation in a fixed cell, 3 runs (cell with vacuum): from 52 s (7 atoms, 81 k-points, 5 steps) to 7.1 min (28 atoms, 27 k-points, 7 steps) on 16 vCPUs, summing to 15 min.", "r²SCAN+rVV10 single point (7 atoms, 169 k-points, cell with vacuum): 39 s on 4 vCPUs (AMD EPYC).", "r²SCAN+rVV10 single point, 5 runs: from 19 s (7 atoms, 845 k-points) to 3.5 min (28 atoms, 52 k-points, cell with vacuum) on 16 vCPUs, summing to 7.0 min.", "r²SCAN+rVV10 single point with band energies (7 atoms, 169 k-points, bands at 16 k-points, cell with vacuum): 48 s on 4 vCPUs (AMD EPYC).", "Together these used 7.0 vCPU-hours.", "These runs were for 3 cuts of its faces together."]}}